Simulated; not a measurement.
{"formula": "Au6InSn", "space_group": "I4/mmm", "property": "orbital make-up of the electronic states", "method": {"name": "r²SCAN, with Löwdin's projections of the states", "program": "our DFT code", "known_error": "In our tests on 61 crystals, our DFT code and VASP agreed within 0.05 eV on a centre and 1 point on a share nine times in ten, but another choice of orbitals often changes a share by 10 to 60% of itself, and typically moves a centre by 0.1 eV, or by 0.3 for an early metal's d and 0.7 for a metal's p."}, "notes": ["Our DFT code projects the states on free atoms' orbitals, made orthogonal by Löwdin's method, and our own script averages over energy, so counts and shares are approximate.", "A shell's centre is the mean energy of the middle 80% of its filled states, over all its element's atoms, and its marks are the means around their 10% and 90% points. Its count includes its share of the bonds, so a formally empty shell has one too.", "Energies are from the Fermi level, and states are counted down to −12 eV, or −17 for In 5s, In 5p, Sn 5s and Sn 5p. A shell may have gaps between its marks, so its centre is a mean and needn't be a level. Weight in a distant band can pull a mark far out, and the centre too.", "Densities of states are of both spins, and are converged to about 5%, except beside narrow peaks and in dips. Those at the Fermi level are averaged over about 0.1 eV, so beside a steep edge they take in its tail.", "These states are calculated without spin–orbit coupling, which would split Au 5d, In 5p and Sn 5p."], "caution": "Some of these results are doubtful; see the notes after them.", "structure": {"cell": {"a": 5.219, "c": 11.281}, "sites": [["Au", "4e", 0, 0, 0.2478], ["Au", "8g", 0, 0.5, 0.1267], ["In", "2a", 0, 0, 0], ["Sn", "2b", 0, 0, 0.5]], "relaxed_in": "r²SCAN", "starting_structure": "a calculated one from the Alexandria database"}, "values": {"filled_shells": {"Au 5d": {"electrons_per_atom": 9.7, "centre_eV": -4.46, "lower_mark_eV": -6.1, "upper_mark_eV": -2.8}, "In 5s": {"electrons_per_atom": 1.4, "centre_eV": -5.7, "lower_mark_eV": -8.8, "upper_mark_eV": -0.7}, "In 5p": {"electrons_per_atom": 2.2, "centre_eV": -4.21, "lower_mark_eV": -7.9, "upper_mark_eV": -0.6}, "Sn 5s": {"electrons_per_atom": 1.7, "centre_eV": -6.94, "lower_mark_eV": -9.9, "upper_mark_eV": -0.9}, "Sn 5p": {"electrons_per_atom": 2.6, "centre_eV": -4.25, "lower_mark_eV": -7.4, "upper_mark_eV": -0.6}}, "states_at_the_fermi_level_per_eV_per_atom": 0.31, "mean_states_per_eV_per_atom_in_ranges_from_the_fermi_level": {"−1.5 to 0 eV": 0.35, "−0.3 to 0 eV": 0.36, "0 to 0.3 eV": 0.28, "0 to 1.5 eV": 0.26}, "shares_at_the_fermi_level_percent": {"Au 5d": 20, "Sn 5p": 15, "In 5p": 13, "In 5s": 6, "Sn 5s": 4, "the rest": 40}, "states_at_the_fermi_level_per_eV_per_atom_of_its_element": {"Au 5d": 0.085, "In 5s": 0.15, "In 5p": 0.34, "Sn 5s": 0.11, "Sn 5p": 0.39}}, "ground_state": {"method": "r²SCAN", "program": "our DFT code", "energy_above_hull_meV_per_atom": 37, "magnetic_order": "none"}, "notes_on_the_results": {"notes": ["Within 1.5 eV of the Fermi level the density of states, per eV and atom and averaged over about 0.1 eV, is highest (0.38) at −0.30 eV. Within 1.5 eV of the Fermi level it is lowest (0.19) at +0.90 eV.", "The rest of the states lies in shells that aren't named, such as most elements' outer s, or in no orbital, as between the atoms. At the Fermi level it is so large that the named shells are a poor description. Most metals' empty p shells aren't projected on, so their neighbours' counts and shares take in part of that weight."]}, "run_times": {"this_property": ["Our DFT code, r²SCAN single point with density of states (8 atoms, 8×8×8 k-mesh, 14×14×14 k-mesh for the density of states): 20 s on 16 vCPUs (AMD EPYC)."]}}